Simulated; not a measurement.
{"formula": "VSb3(PO4)6", "space_group": "R3", "property": "refractive index and optical absorption", "method": {"name": "r²SCAN+U by independent particles, moved to HSE06's gap, without excitons, local fields, phonons or spin–orbit coupling", "program": "dft", "known_error": "We have no test on magnets, and in our tests on 54 other crystals with direct gaps over 1.2 eV, it missed the refractive index measured below the gap by 3% on average."}, "notes": ["In a magnet one shift for all transitions is crude, and those within an ion's own shell, which colour many such crystals, are missing. If p, d or f levels of Sb form a band edge, spin–orbit coupling mixes them, which can brighten a weak or forbidden transition, though not one that parity forbids.", "The onsets share the error of HSE06's gap. In our tests on seven magnetic oxides of Ti or V, HSE06's gap was 0.9 to 2.2 eV wider than the measured one.", "The remaining notes are on the crystal's structure and ground state.", "In our tests on oxides, the gap in r²SCAN with a U missed measured ones by 0.5 eV on average, and was about as often too wide as too narrow.", "r²SCAN+U can choose the wrong magnetic order, or give one to a crystal that really has none."], "caution": "The crystal's structure or ground state is in some doubt; see the notes after the results.", "values": {"refractive_index_at_long_wavelengths": 1.66, "electronic_permittivity": 2.75, "refractive_index_at_589_nm": 1.68, "refractive_index_at_589_nm_by_polarisation": {"across c": 1.68, "along c": 1.67}, "birefringence_at_long_wavelengths": 0.015, "birefringence_at_589_nm": 0.018, "abbe_number": 44, "onset_of_direct_absorption_at_1_per_μm_eV": 3.61, "onset_above_band_gap_eV": 0.68, "onset_of_direct_absorption_at_10_per_μm_eV": 6.0, "direct_absorption_at_589_nm_per_μm": 0, "efficiency_of_an_ideal_solar_cell_0.5_μm_thick_by_direct_absorption_percent": 1.5}, "structure": {"cell": {"a": 8.324, "c": 22.268}, "sites": [["V", "3a", 0, 0, 0.0041], ["Sb", "3a", 0, 0, 0.2146], ["Sb", "3a", 0, 0, 0.5002], ["Sb", "3a", 0, 0, 0.7094], ["P", "9b", 0.0026, 0.2859, 0.106], ["P", "9b", -0.0022, 0.713, 0.6087], ["O", "9b", 0.0808, 0.219, 0.7601], ["O", "9b", -0.0071, 0.8013, 0.5483], ["O", "9b", 0.081, 0.22, 0.058], ["O", "9b", -0.0236, 0.806, 0.2692], ["O", "9b", 0.1444, 0.4598, 0.8338], ["O", "9b", 0.1899, 0.7536, 0.6224], ["O", "9b", 0.1996, 0.7539, 0.3251], ["O", "9b", 0.1299, 0.497, 0.1152]], "relaxed_in": "r²SCAN+U (U = 1 eV on V)", "starting_structure": "a calculated one from the Materials Project"}, "ground_state": {"method": "r²SCAN+U", "program": "dft", "energy_above_hull_meV_per_atom": 0, "magnetic_order": "ferromagnetic", "kind_of_order_is_decided_in_this_method": false}, "notes_on_the_results": {"notes": ["Every transition is moved up by 1.23 eV, which makes the least direct gap 2.94 eV, as in HSE06. That is also its band gap, to within 0.02 eV.", "The transition across r²SCAN+U's least direct gap, at Γ, is weak: its Kane energy 2|p|²/m is 0.03 eV, as a mean over polarisations (0.04 across c and 0.00 along c). That is summed over the 2 transitions within about 0.03 eV of the lowest. No transition at that point up to 3.0 eV higher has a mean Kane energy of 1 eV.", "Direct absorption that is under 1 per μm, but can still matter in a thick piece, begins at the least direct gap of 2.94 eV.", "The polarisations' onsets lie close together: their spread, from where one reaches 1 per μm to where all do, is 0.07 eV.", "Up to 10 eV, the mean ε₂, smoothed by 0.1 eV, has a peak of 1.6 at 7.8 eV.", "Sunlight (AM1.5G) offers 2.3 mA/cm² above the band gap of 2.93 eV, of which a film 500 nm thick on a mirror, with no reflection at its front, absorbs 0.6. With only the radiative loss of a perfect absorber with that gap, a film's efficiency would be 1.5%.", "The remaining notes are on the crystal's structure and ground state.", "The crystal's relaxation moved far from the starting structure.", "The magnetic order is undecided, since the lowest states are too close to rank with confidence. The spins lie 8.3 Å or more apart and hardly couple, so they would be paramagnetic at all but the lowest temperatures."]}, "run_times": {"this_property": ["HSE06 single point with band energies (34 atoms, 16 k-points, bands at 2 k-points, spin-polarised): 1.9 min on 16 vCPUs (AMD EPYC).", "r²SCAN+U single point with independent-particle optics (34 atoms, 108 k-points, 220 bands, k·p interpolation between the k-points, spin-polarised): 1.9 min on 16 vCPUs (AMD EPYC).", "r²SCAN+U single point with independent-particle optics (34 atoms, 108 k-points, 1 k-point for the optics, 53 empty bands, spin-polarised): 83 s on 16 vCPUs (AMD EPYC).", "Together these used 82 vCPU-minutes."]}}